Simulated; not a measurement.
{"formula": "AgBi2Se3F", "space_group": "P2_1/m", "property": "effective masses", "method": {"name": "r²SCAN without spin–orbit coupling or phonons, as the bare bands' conductivity masses, averaged over each edge's carriers at 300 K", "program": "The DFT code and BoltzTraP2 26.3.1"}, "notes": ["A carrier's mass is the harmonic mean over directions.", "The distance to the next band is the least at one k-point, among the states within 0.1 eV of the edge.", "Spin–orbit coupling on its heavy atoms can change the masses markedly.", "Coordinates of k are in the reciprocal axes of the conventional cell.", "The remaining notes are on the crystal's structure and ground state.", "The ground state's two gaps alone don't show whether spin–orbit coupling has inverted the bands.", "r²SCAN puts Cu's and Ag's filled d levels too high, so such a compound's gap is typically 0.6 to 1.1 eV too narrow, and can close.", "With spin–orbit coupling a gap in r²SCAN is usually too narrow, unless the bands are inverted, so it needn't be nearer the real one than the gap without."], "caution": "Some of these results are doubtful; see the notes after them.", "values": {"electron_mass_mₑ": 0.24, "electron_masses_by_direction_mₑ": {"along b": 0.13, "at 6° from [10−1]": 0.25, "at 27° from [101]": 0.86}, "electron_density_of_states_mass_mₑ": 0.47, "effective_density_of_conduction_states_at_300_K_per_cm3": 8e+18, "conduction_bottom_at": "near k = (0.25, 0, 0.3)", "distance_to_the_next_conduction_band_eV": 0.1, "hole_mass_mₑ": 0.61, "hole_masses_by_direction_mₑ": {"along b": 0.33, "at 5° from the normal to the bc plane": 0.85, "at 5° from c": 1.5}, "hole_density_of_states_mass_mₑ": 1.1, "effective_density_of_valence_states_at_300_K_per_cm3": 3e+19, "valence_top_at": "near k = (0.5, 0.21, 0)", "distance_to_the_next_valence_band_eV": 0.11}, "structure": {"cell": {"a": 6.891, "b": 4.184, "c": 12.413, "beta": 104.92}, "sites": [["Ag", "2e", -0.0389, 0.25, 0.3668], ["Bi", "2e", 0.2254, 0.25, 0.9384], ["Bi", "2e", 0.4481, 0.25, 0.3461], ["Se", "2e", 0.0752, 0.25, 0.1481], ["Se", "2e", 0.3115, 0.25, 0.7233], ["Se", "2e", 0.7596, 0.25, 0.5522], ["F", "2e", 0.609, 0.25, 1.0165]], "relaxed_in": "r²SCAN", "starting_structure": "a calculated one from the Open Quantum Materials Database"}, "ground_state": {"method": "r²SCAN", "program": "dft", "energy_above_hull_meV_per_atom": 56, "magnetic_order": "none"}, "notes_on_the_results": {"notes": ["The remaining notes are on the crystal's structure and ground state.", "The crystal's relaxation moved far from the starting structure."], "on_the_method": {"known_error": "Spin–orbit coupling takes much of this crystal's gap, so these masses can be far off, which our tests don't cover."}}, "run_times": {"this_property": ["r²SCAN single point with band energies, 6 runs (14 atoms, 64 k-points): from 15 s (bands at 48 k-points) to 35 s (bands at 320 k-points) on 16 vCPUs (AMD EPYC), summing to 2.7 min.", "r²SCAN single point with band energies (14 atoms, 64 k-points, bands at 1 k-point): 26 s on 4 vCPUs (AMD EPYC).", "BoltzTraP2, band interpolation and Boltzmann transport (14 atoms, 6 bands, 809 irreducible k-points): 33 s on 4 vCPUs (AMD EPYC).", "Together these used 47 vCPU-minutes."]}}